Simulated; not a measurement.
{"material": "amorphous Si₅₅Mg₄₅ oxynitride with 10% N", "family": "silicate glasses and oxynitrides", "design": {"base": "Si", "second": "Mg", "second_percent": 45, "third": null, "third_percent": 0, "fourth": null, "fourth_percent": 0, "nitrogen": 10}, "nominal_atomic_percent": {"Mg": 18.17, "N": 5.96, "O": 53.65, "Si": 22.21}, "method": "One cell of this glass, which learned potentials quenched from the melt and DFT then relaxed. One cell's values scatter about the glass's. Springs kept the hot anions from pairing. So fast a quench leaves more disorder than a real glass has, and the composition may really crystallise or unmix. VASP then calculated the cells in r²SCAN+rVV10 at one k-point, without spin. A cell counts as relaxed if no force is over 0.15 eV/Å. A learned potential proposes how the ions follow a strain or a field, and directions in which it slides are pinned. That can leave one cell's modulus a fifth too high. The moduli are Voigt's averages, an upper bound. Neighbours are counted within 1.32 times the cation's usual distance to its three nearest anions, and their means are over the cations. The mean bond length averages each kind of bond's median. The formation energy is from the elements' crystals and molecules, whose runs had their own cutoff and k-meshes, with no correction. The electrons' responses are plain r²SCAN's. The spectrum is of independent electrons on a finer mesh, with the empty bands raised by HSE06's shift. Tauc's line is fitted where α is 30,000 to 200,000 per cm, and no gap is given where it ends well below the cells' lowest transitions. The index is at 633 nm, from ε∞ in a finite field, with that spectrum's dispersion.", "check_against_measurements": {"summary": "Against measurements on dense films and bulk glasses of oxides and oxynitrides, this method's mean error, and its root-mean-square error in a change, were: density 1% low and 5% (45 cases); Young's modulus 18% low and 21% (29 cases); index 1% high and 3% (34 cases); dielectric constant κ 3% low and 37% (76 cases); Tauc gap 13% low and 23% (31 cases, and 1 with no value). Over amorphous materials of all sorts, they were 1% high and 2% for 50 bond lengths, and 1% high and 13% for 53 coordination numbers. No formation energy or thermal conductivity was compared.", "properties": {"density": {"bar": "met", "least_change_taken_as_resolved": "12%"}, "Young's modulus": {"bar": "missed, with an error in a change of 21% (23% among films), against a bar of 11% and 64% for predicting no change", "least_change_taken_as_resolved": "26%"}, "refractive index": {"bar": "missed, with an error in a change of 4.1% among films, against a bar of 3.5% and 19% for predicting no change", "least_change_taken_as_resolved": "7%"}, "dielectric constant κ": {"bar": "missed, with an error in a change of 37% (45% among films), against a bar of 15% and 90% for predicting no change", "least_change_taken_as_resolved": "45%"}, "Tauc gap": {"bar": "missed, with an error in a change of 23%, against a bar of 9% and 39% for predicting no change", "least_change_taken_as_resolved": "26%"}, "mean bond length": {"bar": "missed, with an error in a change of 2.7% among films, against a bar of 2% and 22% for predicting no change", "least_change_taken_as_resolved": "4%"}, "mean coordination number": {"bar": "missed, with an error in a change of 13% (15% among films), against a bar of 10% and 69% for predicting no change", "least_change_taken_as_resolved": "17%"}}}, "atoms_in_the_cell": {"Mg": 18, "N": 6, "O": 53, "Si": 22}, "density_g_per_cm3": 2.778, "youngs_modulus_gpa": 111.741, "mean_coordination": 4.425, "mean_bond_length_angstrom": 1.842, "formation_energy_ev_per_atom": -2.769, "static_dielectric_constant": 7.427, "refractive_index": 1.629, "tauc_gap_ev": 5.444, "bulk_modulus_gpa": 81.524, "shear_modulus_gpa": 43.939, "electronic_dielectric_constant": 2.611, "hse06_gap_between_levels_at_gamma_ev": 4.256, "failures": [], "structure_from_the_learned_potential": {"cubic_cell_side_angstrom": 10.621, "positions_angstrom": {"Mg": [[7.228, 10.409, 6.252], [7.533, 5.429, 8.445], [8.677, 7.006, 5.665], [2.156, 8.947, 4.885], [9.113, 1.048, 3.798], [2.135, 4.121, 0.292], [10.166, 5.745, 0.749], [10.07, 4.014, 5.292], [8.293, 3.56, 2.888], [5.45, 3.19, 10.289], [9.315, 3.198, 8.987], [5.27, 6.428, 10.08], [3.716, 4.761, 8.112], [5.149, 4.237, 2.535], [7.21, 6.398, 2.748], [4.957, 1.424, 4.956], [5.24, 10.578, 0.343], [3.879, 9.369, 8.04]], "N": [[10.057, 2.806, 3.512], [2.944, 1.9, 5.443], [7.011, 6.063, 6.453], [0.161, 9.015, 4.214], [0.445, 0.301, 6.218], [10.427, 2.951, 7.059]], "O": [[3.598, 6.79, 3.293], [8.486, 2.912, 0.204], [0.895, 7.134, 10.531], [8.227, 4.37, 4.746], [1.563, 6.306, 8.018], [7.539, 3.325, 7.982], [8.371, 9.674, 3.268], [3.732, 4.739, 5.162], [8.679, 0.384, 0.304], [8.477, 5.349, 1.643], [9.542, 1.008, 8.467], [3.562, 0.593, 1.276], [7.807, 1.646, 2.47], [6.924, 7.364, 9.377], [5.304, 9.549, 9.379], [4.541, 2.404, 3.174], [1.929, 2.319, 2.328], [2.851, 8.307, 9.225], [6.464, 4.858, 10.009], [5.942, 1.183, 6.931], [8.717, 7.172, 3.726], [10.298, 5.937, 6.118], [2.257, 3.977, 7.015], [0.619, 8.36, 6.768], [2.984, 9.856, 3.472], [1.525, 9.529, 1.13], [3.841, 3.278, 0.88], [2.129, 6.872, 5.427], [5.397, 6.394, 1.458], [6.053, 8.593, 7.197], [4.91, 3.24, 8.362], [8.63, 1.142, 5.812], [6.667, 3.793, 1.528], [8.793, 9.007, 6.142], [9.973, 8.13, 1.649], [5.95, 3.478, 5.882], [4.624, 7.246, 5.592], [1.491, 4.078, 4.358], [6.028, 8.116, 3.233], [6.202, 10.485, 4.511], [2.977, 10.006, 6.458], [10.27, 9.349, 9.84], [6.296, 1.52, 0.029], [2.036, 1.511, 7.952], [1.045, 3.514, 9.422], [3.977, 8.63, 1.409], [4.797, 6.367, 8.027], [7.869, 9.776, 8.672], [3.093, 5.663, 9.955], [6.026, 5.294, 3.935], [8.958, 5.069, 9.831], [0.848, 4.563, 1.717], [6.312, 10.135, 1.75]], "Si": [[2.16, 6.92, 9.416], [6.779, 4.776, 5.29], [0.934, 6.784, 6.603], [9.536, 8.475, 3.243], [0.821, 3.408, 2.918], [6.688, 9.703, 3.193], [10.341, 9.389, 5.813], [4.737, 7.543, 2.364], [0.371, 8.63, 0.474], [5.66, 7.005, 6.818], [1.263, 2.968, 7.938], [9.869, 1.373, 6.822], [2.138, 0.785, 6.456], [3.556, 6.31, 4.839], [7.759, 4.473, 0.396], [3.493, 2.107, 2.001], [6.595, 8.797, 8.793], [7.684, 1.576, 0.876], [2.917, 9.796, 1.918], [2.616, 3.522, 5.418], [9.105, 10.439, 9.496], [6.147, 2.728, 7.383]]}}, "structure_relaxed_by_dft": {"cubic_cell_side_angstrom": 10.59, "positions_angstrom": {"Mg": [[7.191, 10.367, 6.234], [7.515, 5.418, 8.427], [8.654, 6.978, 5.65], [2.173, 8.91, 4.849], [9.063, 1.043, 3.81], [2.144, 4.129, 0.297], [10.14, 5.718, 0.747], [10.044, 4.003, 5.281], [8.264, 3.547, 2.882], [5.43, 3.191, 10.263], [9.285, 3.182, 8.956], [5.25, 6.422, 10.052], [3.686, 4.771, 8.098], [5.13, 4.231, 2.524], [7.189, 6.387, 2.727], [4.928, 1.399, 4.945], [5.222, 10.54, 0.33], [3.842, 9.369, 8.019]], "N": [[10.021, 2.781, 3.506], [2.921, 1.888, 5.408], [6.983, 6.036, 6.437], [0.179, 8.944, 4.225], [0.433, 0.296, 6.199], [10.402, 2.943, 7.046]], "O": [[3.565, 6.8, 3.275], [8.466, 2.895, 0.207], [0.893, 7.104, 10.516], [8.205, 4.345, 4.744], [1.571, 6.264, 8.015], [7.506, 3.301, 7.966], [8.365, 9.655, 3.276], [3.732, 4.716, 5.104], [8.657, 0.374, 0.319], [8.456, 5.334, 1.636], [9.528, 1.017, 8.461], [3.559, 0.605, 1.254], [7.759, 1.635, 2.479], [6.917, 7.34, 9.341], [5.277, 9.507, 9.345], [4.547, 2.392, 3.175], [1.932, 2.298, 2.347], [2.807, 8.32, 9.201], [6.443, 4.856, 9.979], [5.894, 1.164, 6.919], [8.684, 7.146, 3.718], [10.263, 5.905, 6.114], [2.26, 3.971, 6.979], [0.609, 8.322, 6.79], [3.002, 9.85, 3.457], [1.512, 9.52, 1.128], [3.835, 3.288, 0.896], [2.124, 6.837, 5.427], [5.385, 6.371, 1.457], [6.056, 8.58, 7.158], [4.879, 3.248, 8.343], [8.584, 1.141, 5.811], [6.646, 3.773, 1.519], [8.761, 8.973, 6.127], [9.939, 8.111, 1.647], [5.92, 3.461, 5.864], [4.616, 7.231, 5.558], [1.477, 4.078, 4.343], [6.012, 8.105, 3.221], [6.186, 10.468, 4.483], [2.965, 9.964, 6.415], [10.244, 9.313, 9.8], [6.269, 1.514, 0.011], [2.038, 1.499, 7.922], [1.086, 3.513, 9.396], [3.965, 8.613, 1.382], [4.767, 6.376, 8.002], [7.844, 9.767, 8.645], [3.11, 5.672, 9.949], [6.013, 5.285, 3.918], [8.947, 5.046, 9.793], [0.854, 4.549, 1.715], [6.338, 10.078, 1.7]], "Si": [[2.157, 6.914, 9.403], [6.755, 4.754, 5.275], [0.934, 6.752, 6.602], [9.52, 8.444, 3.245], [0.813, 3.387, 2.912], [6.684, 9.686, 3.168], [10.317, 9.344, 5.814], [4.722, 7.534, 2.35], [0.369, 8.605, 0.472], [5.644, 6.997, 6.79], [1.273, 2.961, 7.909], [9.832, 1.369, 6.809], [2.126, 0.776, 6.418], [3.546, 6.289, 4.815], [7.739, 4.458, 0.388], [3.492, 2.102, 2.006], [6.58, 8.776, 8.759], [7.647, 1.56, 0.882], [2.911, 9.782, 1.9], [2.614, 3.511, 5.388], [9.083, 10.411, 9.476], [6.11, 2.713, 7.366]]}}, "run_times": ["melt and quench on the learned potential PET-MAD-S 1.6 (with VASP's single points, to correct its pressure), 6 runs (99 atoms): 2,606 to 4,234 s each on 4 vCPUs (Intel Xeon).", "r²SCAN+rVV10 relaxation in VASP, 6 runs (99 atoms): 233 to 387 s each on 16 vCPUs (AMD EPYC, Intel Xeon).", "r²SCAN response to a field in VASP, 4 runs (99 atoms): 833 to 1,129 s each on 16 vCPUs (AMD EPYC).", "r²SCAN+rVV10 force constants in VASP, 4 runs (99 atoms): 323 to 405 s each on 16 vCPUs (AMD EPYC, Intel Xeon).", "r²SCAN+rVV10 elastic constants in VASP, 6 runs (99 atoms): 532 to 994 s each on 16 vCPUs (AMD EPYC, Intel Xeon).", "HSE06 levels in VASP, 4 runs (99 atoms): 125 to 152 s each on 16 vCPUs (AMD EPYC, Intel Xeon).", "r²SCAN optical spectrum in VASP, 4 runs (99 atoms): 346 to 646 s each on 16 vCPUs (AMD EPYC, Intel Xeon)."]}